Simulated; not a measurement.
{"formula": "YbAl2Ge2", "space_group": "P-3m1", "property": "optical response and colour of a metal", "method": {"name": "r²SCAN", "program": "dft", "known_error": "In our tests on 21 metals, its reflectance near 633 nm missed the measured one by 4 percentage points in the median, but by 19 to 28 in copper, TiN and AuAl₂, and in an earlier test by 38 in VN."}, "notes": ["The spectrum is that of independent particles, without local fields or spin–orbit coupling. The free electrons' damping isn't calculated, but taken as 0.1 eV. The transitions between bands are smeared by 0.1 eV, and their lifetimes, which would smooth peaks and dips, are left out.", "A reflectance is a flat surface's at normal incidence, and the colour is that of its mirror reflection in daylight. They and ε are means over polarisations. The film is free-standing and has that mean ε, and the sunlight is AM1.5G. The sphere is far smaller than the wavelength, and a value for a range is a mean over photon energy.", "Correlation, which makes the electrons of a narrow f band heavier, is left out, so the real plasma energies are probably lower. r²SCAN misplaces the f levels of Yb, so the transitions from or to them are unreliable.", "The lowest plasmon is taken as the first energy at which ε₁ rises through zero with an ε₂ under 2, or under 5 if that zero is sharp. The strongest peak of energy loss can lie far higher. Over 8 eV ε₁ often grazes zero, so the plasmon can be many eV wide, and another zero could have counted. Its energy hasn't been tested against measurement.", "The remaining notes are on the crystal's structure and ground state.", "r²SCAN binds trivalent Yb too weakly, by about 0.6 eV for each Yb atom beyond its usual error, and divalent YbCl₂ by 0.4, in our tests against measurement. It also puts Yb's filled 4f levels too high, which narrows the gap of a compound of divalent Yb or closes it."], "caution": "The crystal's structure or ground state is in some doubt; see the notes after the results.", "values": {"unscreened_plasma_energy_of_free_electrons_eV": 2.71, "least_unscreened_plasma_energy_over_polarisations_eV": 1.84, "polarisation_of_plasmon_and_onset": "across c", "lowest_plasmon_eV": 15.24, "interband_onset_eV": null, "reflectance_percent": {"450 nm": 47, "550 nm": 41, "633 nm": 41, "650 nm": 41}, "permittivity_at_633_nm": {"ε1": 14, "ε2": 12}, "interband_ε2": {"0.5 eV": 17, "0.75 eV": 12, "1 eV": 10, "1.25 eV": 7.6, "1.5 eV": 6.8, "2 eV": 12, "3 eV": 23, "5 eV": 13}, "colour_CIELAB": {"L*": 71, "a*": 2, "b*": -6, "C*": 6}, "sunlight_absorbed_by_an_opaque_piece_percent": 58, "daylight_through_a_10_nm_film_percent": 30, "width_of_hyperbolic_range_eV": 0.0, "absorption_of_a_small_sphere_in_water_um2_per_um3": {"400 to 700 nm": 6.5, "700 to 1350 nm": 4.9}, "mean_interband_ε2_from_800_to_2500_nm": 10}, "structure": {"cell": {"a": 4.179, "c": 6.878}, "sites": [["Yb", "1a", 0, 0, 0], ["Al", "2d", "1/3", "2/3", 0.3661], ["Ge", "2d", "1/3", "2/3", 0.7446]], "relaxed_in": "r²SCAN", "starting_structure": "a measured one from the Crystallography Open Database"}, "ground_state": {"method": "r²SCAN", "program": "dft", "energy_above_hull_meV_per_atom": 0, "magnetic_order": "none"}, "notes_on_the_results": {"notes": ["The free electrons' plasma energy is 2.71 eV (3.1 across c and 1.8 along c). The plasmon is given for light polarised across c, where the crystal conducts best. That polarisation's ε₁ first rises through zero at 0.87 eV, but with an ε₂ of 15 that is too damped to count as a plasmon. The lowest zero that is sharp, or has little loss, is the plasmon at 15.24 eV.", "Up to 8 eV, the mean ε₂ of the transitions between bands has a local peak of 25 at 3.3 eV. For light polarised across c, the ε₂ of the transitions between bands is already over 1 at 0.3 eV, the lowest energy that is looked at, so no onset is given. A clear window, in which it stays under 1 just above the plasmon, is looked for only where the plasmon lies under 5 eV.", "At 633 nm, depending on the polarisation, it reflects 39% across c and 45% along c, a contrast of 6 points.", "Between 0.5 and 5 eV, a small sphere of it in water absorbs with its most prominent peak at 1.16 eV, where its cross-section for each volume is 6.3 μm² per μm³ and ε is 3.7 + 9.4i for the polarisation that absorbs most. By 5 eV that cross-section has risen further, to 35. The sphere's plasmon needs ε₁ near −3.5 and a small ε₂.", "From 3.67 eV to 4.50 eV, ε₁ is negative for one polarisation and positive for another, and that is the widest of several such stretches. But to count as hyperbolic it has to be larger in size than ε₂ in both, and no such range is 0.05 eV wide. Within that stretch it comes nearest at 4.36 eV, where ε is −4.8 + 18i across c and 1.8 + 18i along c.", "The remaining notes are on the crystal's structure and ground state.", "Spin–orbit coupling takes the ground state's density of states at the Fermi level from 0.36 to 1.95 per eV per atom. So large a change may come from a sharp peak, and is then unreliable."]}, "run_times": {"this_property": ["r²SCAN single point with independent-particle optics (5 atoms, 756 k-points, 36 empty bands): 7.4 min on 4 vCPUs (AMD EPYC)."]}}